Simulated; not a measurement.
{"formula": "Sr3CoTa2O9", "space_group": "P-3m1", "property": "band gap and magnetic moments under pressure", "method": {"name": "r²SCAN+U (U = 2.3 eV on Co), from cells of slightly less and more volume with the shape and atoms relaxed, at 0 K", "program": "dft", "known_error": "In our tests of r²SCAN on nine mostly stiff crystals without moments, the gap's dE/d ln V was on average 1.0 eV from the measured one and its dE/dP 7 meV per GPa, though a soft crystal's error per GPa can be many times that, and those tests say nothing of a magnet's slopes."}, "notes": ["The slopes leave out spin–orbit coupling, which can change them.", "The remaining notes are on the crystal's structure and ground state.", "In our tests on oxides, the gap in r²SCAN with a U missed measured ones by 0.5 eV on average, and was about as often too wide as too narrow.", "r²SCAN+U can choose the wrong magnetic order, or give one to a crystal that really has none."], "structure": {"cell": {"a": 5.663, "c": 6.984}, "sites": [["Sr", "1a", 0, 0, 0], ["Sr", "2d", "1/3", "2/3", 0.3406], ["Co", "1b", 0, 0, 0.5], ["Ta", "2d", "1/3", "2/3", 0.8229], ["O", "3e", 0.5, 0, 0], ["O", "6i", 0.17, 0.83, 0.6735]], "relaxed_in": "r²SCAN+U (U = 2.3 eV on Co)", "starting_structure": "a calculated one, made by putting other elements into a structure from the Materials Project or the Crystallography Open Database and relaxing it with the learned potential PET-OMat"}, "values": {"gap_slope_with_pressure_meV_per_GPa": -31.7, "gap_slope_with_log_volume_eV": 5.09, "least_direct_gap_slope_with_log_volume_eV": 4.7, "log_moment_slope_with_log_volume": -0.04, "hydrostatic_bulk_modulus_GPa": 161}, "ground_state": {"method": "r²SCAN+U", "program": "dft", "energy_above_hull_meV_per_atom": 0, "band_gap_eV": 2.59, "band_gap_with_spin_orbit_eV": 2.57, "magnetic_order": "antiferromagnetic"}, "notes_on_the_results": {"notes": ["With 2% less and more volume (steps of 0.02 in ln V), and the shape and atoms relaxed, in the same magnetic order, the pressure changes by +3.37 and −3.07 GPa, which is a bulk modulus of 161 GPa. Each 1% of volume changes a by 0.34% and c by 0.32%.", "The r²SCAN+U gap changes by −102 meV when squeezed and by +102 meV when stretched, so dE/d ln V is 5.09 eV and dE/dP is −31.7 meV per GPa.", "The least direct gap changes by −94 meV when squeezed and by +94 meV when stretched, so its dE/d ln V is 4.70 eV and its dE/dP is −29.3 meV per GPa.", "The integral of the spin density's size, which is 0.20 μB per atom, changes by +0.08% when squeezed and by −0.08% when stretched, so d ln m/d ln V is −0.04."]}, "run_times": {"this_property": ["r²SCAN+U relaxation in a fixed cell, 7 runs (30 atoms, 96 k-points, spin-polarised): from 34 s (1 step) to 91 s (6 steps) on 16 vCPUs (AMD EPYC), summing to 7.2 min.", "r²SCAN+U single point with band energies, 3 runs (30 atoms, 96 k-points, bands at 32 k-points, spin-polarised): 31 to 41 s each on 16 vCPUs (AMD EPYC), summing to 1.9 min.", "Together these used 2.4 vCPU-hours."]}}